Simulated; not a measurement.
{"formula": "K2AgVS4", "space_group": "Fddd", "property": "relaxed structure and ground state", "method": {"name": "vdW-DF2", "program": "VASP 6.6.1", "in_general": "The crystal is relaxed with density functional theory in VASP, a plane-wave PAW code, using vdW-DF2, a nonlocal van der Waals functional, with spin. DFT starts from a learned potential's guess (PET-MAD or PET-OMat) where that lies near the starting structure, and from the starting structure too where the guess goes far. A few collinear magnetic orders are tried wherever a moment survives, and the relaxation keeps the starting symmetry unless such an order lowers it. All this is at 0 K, for perfectly ordered crystals, without zero-point energy, spin–orbit coupling or a Hubbard U. VASP gives the energies, forces and stresses, and our own optimiser moves the atoms and the cell, with the stress corrected for the finite cutoff."}, "structure": {"origin_choice": 2, "cell": {"a": 6.041, "b": 13.195, "c": 22.366}, "sites": [["K", "16g", 0.125, 0.125, 0.4431], ["Ag", "8a", 0.125, 0.125, 0.125], ["V", "8b", 0.125, 0.125, 0.625], ["S", "32h", 0.0713, 0.2735, 0.9334]], "relaxed_in": "vdW-DF2", "starting_structure": "a measured one from the Crystallography Open Database", "before_relaxation": {"space_group": "Fddd", "origin_choice": 2, "cell": {"a": 5.807, "b": 12.939, "c": 22.296}, "sites": [["K", "16g", 0.125, 0.125, 0.4442], ["Ag", "8a", 0.125, 0.125, 0.125], ["V", "8b", 0.125, 0.125, 0.625], ["S", "32h", 0.0781, 0.2739, 0.9324]]}}, "values": {"volume_Å3_per_atom": 27.86, "density_g_per_cm3": 2.72, "formation_energy_eV_per_atom": -1.125, "band_gap_eV": 1.25, "least_direct_gap_eV": 1.35, "magnetic_order": "none"}, "measured": ["Measured at an unlisted temperature: a = 5.807 Å, b = 12.939 Å and c = 22.296 Å (Bensch and Dürichen, Chemische Berichte, 1996; COD 1509426). The relaxed volume is 6.4% larger. In the measured cell, the relaxed fractional coordinates put every atom within 0.05 Å of its measured place."], "notes_on_the_results": {"notes": ["Relaxed K₂AgVS₄: space group Fddd, 16 atoms in the primitive cell, 27.86 Å³ per atom, 2.72 g/cm³", "Neighbours: K has 8 S (6 at 3.29 to 3.46 and 2 at 3.88 Å) [2 more S at 4.65 Å]. Ag has 4 S at 2.62 Å and 2 V at 3.02 Å [AgS₄ tetrahedron, angles 91 to 120°]. V has 4 S at 2.21 Å and 2 Ag at 3.02 Å [VS₄ tetrahedron, angles 106 to 115°]. S has 1 V at 2.21 Å, 1 Ag at 2.62 Å (V–S–Ag 77°) and 4 K (3 at 3.29 to 3.46 and 1 at 3.88 Å). The shortest K–Ag distance is 3.93 Å and K–V 3.93 Å.", "Formation energy: −1.125 eV per atom, from bcc K (space group Im-3m), fcc Ag (space group Fm-3m), bcc V (space group Im-3m) and orthorhombic S₈ (space group Fddd).", "Magnetism: no moments survive from a start with parallel spins.", "Band gap (vdW-DF2): 1.25 eV, indirect, from a point near k = (0.49, 0, 0) to Γ. The least direct gap is 1.35 eV, at a point near k = (0.49, 0, 0). Here k is in the reciprocal axes of the conventional cell."]}, "run_times": {"this_calculation": ["VASP, vdW-DF2 single point, 2 runs (16 atoms): 65 s (12 k-points, spin-polarised, light settings) and 3.0 min (75 k-points) on 32 vCPUs (AMD EPYC).", "The learned potential PET-OMat, finite-difference Hessian to precondition DFT's relaxation (16 atoms): 7 s on 4 vCPUs (AMD EPYC).", "VASP, vdW-DF2 relaxation (16 atoms, 12 k-points, 6 steps): 3.9 min on 32 vCPUs (Intel Xeon).", "VASP, vdW-DF2 single point with band energies (16 atoms, 20 k-points, bands at 139 k-points): 8.3 min on 32 vCPUs (AMD EPYC).", "Together these used 8.8 vCPU-hours."]}}